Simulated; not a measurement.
{"formula": "YSn2", "space_group": "Cmmm", "property": "Mössbauer parameters", "of": {"nucleus": "119Sn"}, "method": {"name": "r²SCAN", "program": "dft", "known_error": "In our tests its isomer shifts missed 27 measured ones by 0.12 mm/s on average, and its splittings were typically a quarter off, and too large for tin(II)."}, "notes": ["The parameters are for atoms at rest. Velocities are for the γ ray of 23.87 keV. The splitting has the sign of eQVzz, for the excited level's tabulated quadrupole moment Q of −132 mb (Stone, IAEA, INDC(NDS)-0833, 2021). A site's number counts its element's sites in the structure's order.", "The isomer shift is against CaSnO₃ or SnO₂, from the density at the nucleus by a straight line that is fitted to the measured shifts of 27 sites. How well it ranks similar crystals hasn't been tested.", "Spin–orbit coupling is left out, which can move the gradients at and beside Sn. In our tests it moved some heavy elements' by next to nothing, and Bi's in Bi₂Se₃ by over half.", "Where the asymmetry is near 1, the signs and Vzz's axis say little."], "structure": {"cell": {"a": 4.382, "b": 16.324, "c": 4.423}, "sites": [["Y", "4i", 0, 0.3555, 0], ["Sn", "2a", 0, 0, 0], ["Sn", "2c", 0.5, 0, 0.5], ["Sn", "4j", 0, 0.1884, 0.5]], "relaxed_in": "r²SCAN", "starting_structure": "a calculated one from the Alexandria database"}, "values": {"sites": {"Sn1": {"isomer_shift_mm_per_s": 2.19, "quadrupole_splitting_mm_per_s": -1.88, "Vzz_1e21_V_per_m2": 20.7, "asymmetry": 0.78, "Vzz_axis": "along c"}, "Sn2": {"isomer_shift_mm_per_s": 2.18, "quadrupole_splitting_mm_per_s": -1.77, "Vzz_1e21_V_per_m2": 19.1, "asymmetry": 0.85, "Vzz_axis": "along a"}, "Sn3": {"isomer_shift_mm_per_s": 2.21, "quadrupole_splitting_mm_per_s": -1.7, "Vzz_1e21_V_per_m2": 19.2, "asymmetry": 0.64, "Vzz_axis": "along b"}}, "mean_isomer_shift_mm_per_s": 2.2}, "ground_state": {"method": "r²SCAN", "program": "dft", "energy_above_hull_meV_per_atom": 25, "magnetic_order": "none"}, "notes_on_the_results": {"notes": ["By Löwdin's projections, Sn1's valence shell holds 1.43 s and 2.69 p electrons, of which the p orbital along the axis of Vzz holds 0.74 electrons, and the two across it 0.98 each on average; Sn2's valence shell holds 1.43 s and 2.69 p electrons, of which the p orbital along the axis of Vzz holds 0.75 electrons, and the two across it 0.97 each on average; Sn3's valence shell holds 1.44 s and 2.78 p electrons, of which the p orbital along the axis of Vzz holds 0.77 electrons, and the two across it 1.00 each on average. These counts move charge from anions to cations, so they compare only between sites with like neighbours, and to about 0.03 electron. In our tests such counts followed large changes of a gradient, but not always those of about 10%. In a few test crystals an s electron was worth about +3.6 mm/s of shift, and a p electron −0.4.", "The remaining notes are on the crystal's structure and ground state.", "The crystal lies 25 meV per atom above another structure of this formula, one from the Materials Project in space group Cmcm."]}, "run_times": {"this_property": ["r²SCAN single point with electric field gradients (6 atoms, 2,688 k-points): 36 s on 16 vCPUs (Intel Xeon).", "r²SCAN single point with electric field gradients (6 atoms, 1,188 k-points): 28 s on 4 vCPUs (Intel Xeon).", "r²SCAN single point (6 atoms, 540 k-points): 33 s on 4 vCPUs (Intel Xeon).", "Together these used 14 vCPU-minutes."]}}